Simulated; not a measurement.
{"formula": "La3Cu2Zn2Si4", "space_group": "Immm", "property": "magnetic ground state among collinear orders", "method": {"name": "r²SCAN", "program": "dft", "known_error": "On metals with no moment on V to Ni or in an f shell in our tests, it told rightly whether a magnet has a net moment or is an antiferromagnet in 4 of 7, gave moments to 7 of 18 that have no magnetic order, and made weak magnets' moments several times too large. Its competing phases and elements may have used any of our builds. Put on one zero, their energies agreed within 0.13 meV per atom in nine of ten, but about one magnetic run in fifty ended in another state."}, "notes": ["The moments are spins alone, and a site's is that within a sphere whose radius is about 0.4 of its atom's shortest bond.", "A label such as La1 counts that element's sites, in the structure's order.", "The polarisation is averaged over about 0.1 eV."], "caution": "Some of these results are doubtful; see the notes after them.", "values": {"magnetic_order": "ferromagnetic", "kind_of_order_is_decided_in_this_method": true, "net_moment_μB_per_formula_unit": 0.49, "magnetisation_T": 0.026, "site_moments_μB": {"La1": 0.05, "La2": 0.04}, "spin_polarisation_at_fermi_level_percent": 2, "list_of_orders": [{"order": "parallel spins", "energy_meV_per_magnetic_atom": 0}, {"order": "no moments", "energy_meV_per_magnetic_atom": 5.8}]}, "structure": {"cell": {"a": 4.208, "b": 4.301, "c": 24.225}, "sites": [["La", "2a", 0, 0, 0], ["La", "4j", 0.5, 0, 0.1534], ["Cu", "4i", 0, 0, 0.2503], ["Zn", "4j", 0.5, 0, 0.4013], ["Si", "4i", 0, 0, 0.4508], ["Si", "4j", 0.5, 0, 0.3008]], "relaxed_in": "r²SCAN", "starting_structure": "a calculated one from the Open Quantum Materials Database"}, "ground_state": {"method": "r²SCAN", "program": "dft", "energy_above_hull_meV_per_atom": 11}, "notes_on_the_results": {"notes": ["By their coarse meshes of k-points, the list's energies can be several meV off.", "DFT often gives a metal weak moments that the real one lacks, so this one's may not be real.", "This is the lowest state found from seven collinear starts. The list's distances and energies, per La, are from rougher runs with fewer k-points, on the structure relaxed from parallel spins. With the full k-points, and relaxed only where that promised a gain, the best other state lies 4.7 meV per La higher. Most of the moment lies outside the spheres of the atoms that count as magnetic, so these energies aren't couplings between those atoms' spins."]}}